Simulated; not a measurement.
{"formula": "RhPtCu2", "space_group": "C2/m", "property": "Bader charges", "method": {"name": "r²SCAN, with Bader's analysis of the density", "program": "our DFT code", "known_error": "In our tests on over 100 crystals, our DFT code's and VASP's mean charges of an element differed by 0.01 e in the median, and by about 0.3 e at most, in perchlorates, where our DFT code's match a calculation with all the electrons."}, "notes": ["A Bader charge is not an oxidation state: in a salt it's usually smaller, and in an alloy it also counts how the atoms share the space.", "Our own script averages the atoms' charges, and gives any maximum of the density on a bond between two like atoms of a non-metal or metalloid to those atoms.", "Electrons between the atoms, as in an electride, count as an atom's unless the density has a maximum there.", "The values leave out spin–orbit coupling."], "caution": "The crystal's structure or ground state is in some doubt; see the notes after the results.", "values": {"mean_charges_e": {"Rh": -0.09, "Pt": -0.45, "Cu": 0.27}, "mean_basin_volumes_Å3": {"Rh": 14.4, "Pt": 16.6, "Cu": 10.9}}, "structure": {"cell": {"a": 8.62, "b": 2.673, "c": 4.662, "beta": 100.25}, "sites": [["Rh", "2a", 0, 0, 0], ["Pt", "2d", 0, 0.5, 0.5], ["Cu", "4i", 0.2507, 0, 0.7556]], "relaxed_in": "r²SCAN", "starting_structure": "a calculated one from the Alexandria database"}, "ground_state": {"method": "r²SCAN", "program": "our DFT code", "energy_above_hull_meV_per_atom": 54, "magnetic_order": "antiferromagnetic", "kind_of_order_is_decided_in_this_method": false}, "notes_on_the_results": {"notes": ["The remaining notes are on the crystal's structure and ground state.", "The magnetic order is undecided, since the lowest states are too close to rank with confidence. DFT often gives a metal weak moments that the real one lacks, so this one's may not be real.", "Spin–orbit coupling takes the ground state's largest spin moment from 0.23 to 0.16 μB."]}, "run_times": {"this_property": ["Our DFT code, r²SCAN single point with Bader charges (8 atoms, 2,160 k-points, spin-polarised): 79 s on 16 vCPUs (AMD EPYC)."]}}